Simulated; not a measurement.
{"formula": "Y2GaP", "space_group": "Cmcm", "property": "phonon-limited electrical resistivity", "method": {"name": "Harmonic phonons and their coupling to the electrons by linear response in r²SCAN, without spin–orbit coupling, and then the Boltzmann equation, whose result our own script scales to the converged plasma energy", "program": "dft", "known_error": "In our tests it gave 0.35 to 1.6 times the measured resistivities of 37 compounds, and typically 0.85 times."}, "notes": ["The mesh of phonons stands for a supercell 12 Å wide. The electrons' smearing of 0.4 eV, with which the phonons were calculated, can hide a weak charge-density wave. For the sums over the Fermi surface, the phonons and their coupling were interpolated onto a much denser mesh.", "The resistivity that is given without an axis is the inverse of the conductivity's mean over directions, the mean free path is a mean too, and the plasma energy a root mean square.", "In our tests on 20 superconductors, λ in r²SCAN was typically 1.5 times the value inferred from experiment."], "caution": "Some of these results are doubtful; see the notes after them.", "structure": {"cell": {"a": 4.127, "b": 22.621, "c": 4.041}, "sites": [["Y", "4c", 0, 0.0677, 0.25], ["Y", "4c", 0, 0.3117, 0.25], ["Ga", "4c", 0, 0.4647, 0.25], ["P", "4c", 0, 0.1885, 0.25]], "relaxed_in": "r²SCAN", "starting_structure": "a calculated one from the Alexandria database"}, "values": {"resistivity_300K_microohm_cm": 39, "resistivity_by_axis_300K_microohm_cm": {"a": 27, "b": 240, "c": 28}, "resistivity_rise_300K_percent_per_K": 0.37, "resistivity_77K_microohm_cm": 5.9, "resistivity_of_8nm_wire_along_best_of_three_axes_300K_microohm_cm": 45, "current_weighted_mean_free_path_300K_nm": 7.4, "drude_lifetime_300K_fs": 14, "electronic_thermal_conductivity_by_wiedemann_franz_300K_W_per_m_K": 19, "plasma_energy_eV": 2.9, "plasma_energy_by_axis_eV": {"a": 3.6, "b": 1.1, "c": 3.5}, "root_mean_square_fermi_speed_1e6_m_per_s": 0.43, "states_of_both_spins_at_fermi_level_per_eV_per_atom": 0.43, "electron_phonon_coupling_lambda": 0.28, "transport_electron_phonon_coupling": 0.31, "phonon_energy_below_which_half_of_the_transport_coupling_lies_meV": 17, "phonon_energy_below_which_half_of_the_resistivity_at_77K_lies_meV": 14}, "ground_state": {"method": "r²SCAN", "program": "dft", "energy_above_hull_meV_per_atom": 12, "magnetic_order": "none"}, "notes_on_the_results": {"notes": ["In μΩ cm, the resistivity is 1207 times the transport coupling, λ_tr, over the square of the plasma energy in eV, times 0.95 for how fully 300 K excites the phonons, and times 0.95 for the rest: the current favours the states that scatter least, and the bands change within kT of the Fermi level. The rise with temperature and the value at 77 K are by Ziman's formula, which at 77 K lay 10 to 80% above the full Boltzmann equation in our tests.", "The wire is a square one along a, the best of three directions at right angles, whose walls scatter every electron diffusely. Wires in other directions may differ: in our two tests on cubic metals, they gave up to 7% more in NiAl, and about twice as much in ReO₃.", "The mean free path isn't scaled to the converged plasma energy, and its convergence with the mesh for the Fermi surface wasn't checked. With an eighth of the points on the mesh for the Fermi surface, the resistivity comes out 2% lower, and changes by up to 3% along single directions, and the wire's differs by 2%. The full mesh's density of states is within 3% of the converged one. The phonons' own mesh wasn't refined. The phonons were calculated directly at none of the wavevectors that would double the primitive cell, so an instability there could be missed."]}, "run_times": {"this_property": ["r²SCAN single point, 2 runs (8 atoms): 7 s (60 k-points) and 61 s (528 k-points) on 4 vCPUs.", "r²SCAN relaxation (8 atoms, 243 k-points, 2 steps): 10 s on 4 vCPUs (AMD EPYC 9R45).", "r²SCAN DFPT electron–phonon coupling with its ground state, Boltzmann resistivity and Eliashberg equations (8 atoms, 243 k-points, 9-point q-mesh, 4,608-point fine k- and q-mesh): 45 min on 60 vCPUs (Intel Xeon).", "Together these used 45 vCPU-hours."]}}